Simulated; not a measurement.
{"series": "The cleavage of fcc crystals on (1 1 0)", "what_changes": "the crystal", "about": "These values are gathered from the members' own records, and the series may have further members that aren't given here. A pair of members is compared in the methods that have both. The methods disagree on it if two put it in opposite orders, each by more than any stated margin, and it's otherwise too close to tell if one is within that margin. Signs are counted likewise. A percentage is null where the mean size is within the margin. Agreement between methods doesn't show that they're right.", "quantities": [{"quantity": "the lowest relaxed work of separation, in J/m²", "methods_and_checks": ["The work of separation is the energy to part the crystal at a cut, per unit area, and so is the sum of the two new faces' energies. The rigid one moves the two sides apart with no atom relaxed, and the traction is its slope with the opening. r²SCAN relaxed a member in VASP 6.6.1 (a patched build), and any other functional is a single point on its structures, strained to its own lattice but for HSE06 and r²SCAN+rVV10. The main method missed its check against published measurements, most of them taken from abstracts or at second hand: Griffith's toughness was off by 64% (1.3 MPa√m) at the median of 12 measured planes of metallic crystals, and too low in 9, as plastic flow adds to the real one, and the order was right in 60% of the pairs whose measurements differ by over 30%. The plane of lowest toughness was one that is seen to cleave most readily in 36 of 47 crystals."], "members": [{"member": "Al", "r2SCAN": 2.29, "PBEsol": 2.35, "RPBE": 1.855, "r2SCAN+rVV10": 2.61}, {"member": "Cu", "r2SCAN": 3.66, "PBEsol": 3.84, "RPBE": 2.63, "r2SCAN+rVV10": 4.26}, {"member": "Ru", "r2SCAN": 5.99, "PBEsol": 6.54, "RPBE": 5.13, "r2SCAN+rVV10": 6.82}, {"member": "Rh", "note": "From either of two starts, a single point for PBEsol's value kept under half the moments of the state that it repeats, so it may be another magnetic state's. From either of two starts, a single point for RPBE's value kept under half the moments of the state that it repeats, so it may be another magnetic state's. r²SCAN gave the host's atoms at the faces moments of up to 0.94 μB, though the crystal isn't a magnet. It tends to overstate metals' magnetism.", "r2SCAN": 5.25, "PBEsol": 5.81, "RPBE": 4.33, "r2SCAN+rVV10": 6.06}, {"member": "Ag", "r2SCAN": 2.14, "PBEsol": 2.38, "RPBE": 1.333, "r2SCAN+rVV10": 2.68}, {"member": "Ir", "note": "From either of two starts, a single point for PBEsol's value kept under half the moments of the state that it repeats, so it may be another magnetic state's. From either of two starts, a single point for RPBE's value kept under half the moments of the state that it repeats, so it may be another magnetic state's. r²SCAN gave the host's atoms at the faces moments of up to 0.61 μB, though the crystal isn't a magnet. It tends to overstate metals' magnetism.", "r2SCAN": 6.21, "PBEsol": 6.6, "RPBE": 5.16, "r2SCAN+rVV10": 7.14}, {"member": "Pt", "note": "r²SCAN gives the unstrained Pt moments of up to 0.41 μB, which lower it by 3 meV an atom. It isn't a ferromagnet, so that was taken as the functional's error, and its own atoms were given no moments.", "r2SCAN": 3.8, "PBEsol": 4.24, "RPBE": 2.92, "r2SCAN+rVV10": 4.66}, {"member": "Au", "r2SCAN": 2.01, "PBEsol": 2.32, "RPBE": 1.21, "r2SCAN+rVV10": 2.7}, {"member": "Pb", "r2SCAN": 0.684, "PBEsol": 0.877, "RPBE": 0.473, "r2SCAN+rVV10": 0.987}], "agreement": {"margin": 0.03, "all methods": {"on_each_member's_sign": {"agree": 9, "disagree": 0}, "on_each_pair's_order": {"agree": 32, "disagree": 2, "too_close_to_tell": 2}}, "PBEsol against r2SCAN": {"on_each_member's_sign": {"agree": 9, "disagree": 0}, "on_each_pair's_order": {"agree": 34, "disagree": 0, "too_close_to_tell": 2}, "mean_difference": 0.325, "mean_absolute_difference_as_percent_of_the_mean_size": 9.1, "mean_absolute_difference_in_changes_between_members_as_percent_of_their_mean_size": 9.0}, "RPBE against r2SCAN": {"on_each_member's_sign": {"agree": 9, "disagree": 0}, "on_each_pair's_order": {"agree": 35, "disagree": 0, "too_close_to_tell": 1}, "mean_difference": -0.777, "mean_absolute_difference_as_percent_of_the_mean_size": 21.8, "mean_absolute_difference_in_changes_between_members_as_percent_of_their_mean_size": 13.1}, "r2SCAN+rVV10 against r2SCAN": {"on_each_member's_sign": {"agree": 9, "disagree": 0}, "on_each_pair's_order": {"agree": 33, "disagree": 2, "too_close_to_tell": 1}, "mean_difference": 0.654, "mean_absolute_difference_as_percent_of_the_mean_size": 18.4, "mean_absolute_difference_in_changes_between_members_as_percent_of_their_mean_size": 11.8}}}, {"quantity": "the rigid work of separation, in J/m²", "methods_and_checks": ["The work of separation is the energy to part the crystal at a cut, per unit area, and so is the sum of the two new faces' energies. The rigid one moves the two sides apart with no atom relaxed, and the traction is its slope with the opening. r²SCAN relaxed a member in VASP 6.6.1 (a patched build), and any other functional is a single point on its structures, strained to its own lattice but for HSE06 and r²SCAN+rVV10. The main method missed its check against published measurements, most of them taken from abstracts or at second hand: Griffith's toughness was off by 64% (1.3 MPa√m) at the median of 12 measured planes of metallic crystals, and too low in 9, as plastic flow adds to the real one, and the order was right in 60% of the pairs whose measurements differ by over 30%. The plane of lowest toughness was one that is seen to cleave most readily in 36 of 47 crystals."], "members": [{"member": "Al", "r2SCAN": 2.33, "PBEsol": 2.38, "RPBE": 1.893, "r2SCAN+rVV10": 2.64}, {"member": "Cu", "r2SCAN": 3.77, "PBEsol": 3.95, "RPBE": 2.71, "r2SCAN+rVV10": 4.38}, {"member": "Ru", "r2SCAN": 6.54, "PBEsol": 7.04, "RPBE": 5.58, "r2SCAN+rVV10": 7.38}, {"member": "Rh", "note": "From either of two starts, a single point for PBEsol's value kept under half the moments of the state that it repeats, so it may be another magnetic state's. From either of two starts, a single point for RPBE's value kept under half the moments of the state that it repeats, so it may be another magnetic state's. r²SCAN gave the host's atoms at the faces moments of up to 0.94 μB, though the crystal isn't a magnet. It tends to overstate metals' magnetism.", "r2SCAN": 5.46, "PBEsol": 6.05, "RPBE": 4.53, "r2SCAN+rVV10": 6.28}, {"member": "Ag", "r2SCAN": 2.2, "PBEsol": 2.44, "RPBE": 1.369, "r2SCAN+rVV10": 2.76}, {"member": "Ir", "note": "From either of two starts, a single point for PBEsol's value kept under half the moments of the state that it repeats, so it may be another magnetic state's. From either of two starts, a single point for RPBE's value kept under half the moments of the state that it repeats, so it may be another magnetic state's. r²SCAN gave the host's atoms at the faces moments of up to 0.61 μB, though the crystal isn't a magnet. It tends to overstate metals' magnetism.", "r2SCAN": 6.78, "PBEsol": 7.17, "RPBE": 5.7, "r2SCAN+rVV10": 7.69}, {"member": "Pt", "note": "r²SCAN gives the unstrained Pt moments of up to 0.41 μB, which lower it by 3 meV an atom. It isn't a ferromagnet, so that was taken as the functional's error, and its own atoms were given no moments.", "r2SCAN": 4.51, "PBEsol": 4.92, "RPBE": 3.52, "r2SCAN+rVV10": 5.35}, {"member": "Au", "r2SCAN": 2.31, "PBEsol": 2.61, "RPBE": 1.457, "r2SCAN+rVV10": 3.0}, {"member": "Pb", "r2SCAN": 0.883, "PBEsol": 1.044, "RPBE": 0.623, "r2SCAN+rVV10": 1.213}], "agreement": {"margin": 0.03, "all methods": {"on_each_member's_sign": {"agree": 9, "disagree": 0}, "on_each_pair's_order": {"agree": 34, "disagree": 2}}, "PBEsol against r2SCAN": {"on_each_member's_sign": {"agree": 9, "disagree": 0}, "on_each_pair's_order": {"agree": 34, "disagree": 1, "too_close_to_tell": 1}, "mean_difference": 0.313, "mean_absolute_difference_as_percent_of_the_mean_size": 8.1, "mean_absolute_difference_in_changes_between_members_as_percent_of_their_mean_size": 8.4}, "RPBE against r2SCAN": {"on_each_member's_sign": {"agree": 9, "disagree": 0}, "on_each_pair's_order": {"agree": 35, "disagree": 0, "too_close_to_tell": 1}, "mean_difference": -0.822, "mean_absolute_difference_as_percent_of_the_mean_size": 21.3, "mean_absolute_difference_in_changes_between_members_as_percent_of_their_mean_size": 12.4}, "r2SCAN+rVV10 against r2SCAN": {"on_each_member's_sign": {"agree": 9, "disagree": 0}, "on_each_pair's_order": {"agree": 34, "disagree": 1, "too_close_to_tell": 1}, "mean_difference": 0.657, "mean_absolute_difference_as_percent_of_the_mean_size": 17.0, "mean_absolute_difference_in_changes_between_members_as_percent_of_their_mean_size": 10.4}}}, {"quantity": "the peak of the rigid traction, in GPa", "methods_and_checks": ["The work of separation is the energy to part the crystal at a cut, per unit area, and so is the sum of the two new faces' energies. The rigid one moves the two sides apart with no atom relaxed, and the traction is its slope with the opening. r²SCAN relaxed a member in VASP 6.6.1 (a patched build), and any other functional is a single point on its structures, strained to its own lattice but for HSE06 and r²SCAN+rVV10. The main method missed its check against published measurements, most of them taken from abstracts or at second hand: Griffith's toughness was off by 64% (1.3 MPa√m) at the median of 12 measured planes of metallic crystals, and too low in 9, as plastic flow adds to the real one, and the order was right in 60% of the pairs whose measurements differ by over 30%. The plane of lowest toughness was one that is seen to cleave most readily in 36 of 47 crystals."], "members": [{"member": "Al", "r2SCAN": 14.0, "PBEsol": 12.5, "RPBE": 11.1, "r2SCAN+rVV10": 14.4}, {"member": "Cu", "r2SCAN": 22.5, "PBEsol": 24.0, "RPBE": 17.5, "r2SCAN+rVV10": 24.3}, {"member": "Ru", "r2SCAN": 38.5, "PBEsol": 41.3, "RPBE": 34.0, "r2SCAN+rVV10": 41.0}, {"member": "Rh", "note": "From either of two starts, a single point for PBEsol's value kept under half the moments of the state that it repeats, so it may be another magnetic state's. From either of two starts, a single point for RPBE's value kept under half the moments of the state that it repeats, so it may be another magnetic state's. r²SCAN gave the host's atoms at the faces moments of up to 0.94 μB, though the crystal isn't a magnet. It tends to overstate metals' magnetism.", "r2SCAN": 33.7, "PBEsol": 36.8, "RPBE": 28.9, "r2SCAN+rVV10": 36.2}, {"member": "Ag", "r2SCAN": 12.2, "PBEsol": 14.4, "RPBE": 8.78, "r2SCAN+rVV10": 14.0}, {"member": "Ir", "note": "From either of two starts, a single point for PBEsol's value kept under half the moments of the state that it repeats, so it may be another magnetic state's. From either of two starts, a single point for RPBE's value kept under half the moments of the state that it repeats, so it may be another magnetic state's. r²SCAN gave the host's atoms at the faces moments of up to 0.61 μB, though the crystal isn't a magnet. It tends to overstate metals' magnetism.", "r2SCAN": 40.8, "PBEsol": 43.1, "RPBE": 36.0, "r2SCAN+rVV10": 43.4}, {"member": "Pt", "note": "r²SCAN gives the unstrained Pt moments of up to 0.41 μB, which lower it by 3 meV an atom. It isn't a ferromagnet, so that was taken as the functional's error, and its own atoms were given no moments.", "r2SCAN": 27.7, "PBEsol": 30.9, "RPBE": 23.7, "r2SCAN+rVV10": 30.2}, {"member": "Au", "r2SCAN": 13.8, "PBEsol": 16.4, "RPBE": 10.3, "r2SCAN+rVV10": 15.9}, {"member": "Pb", "r2SCAN": 4.16, "PBEsol": 5.26, "RPBE": 3.53, "r2SCAN+rVV10": 5.01}], "agreement": {"margin": 0.3, "all methods": {"on_each_member's_sign": {"agree": 9, "disagree": 0}, "on_each_pair's_order": {"agree": 34, "disagree": 2}}, "PBEsol against r2SCAN": {"on_each_member's_sign": {"agree": 9, "disagree": 0}, "on_each_pair's_order": {"agree": 34, "disagree": 1, "too_close_to_tell": 1}, "mean_difference": 1.92, "mean_absolute_difference_as_percent_of_the_mean_size": 9.8, "mean_absolute_difference_in_changes_between_members_as_percent_of_their_mean_size": 10.0}, "RPBE against r2SCAN": {"on_each_member's_sign": {"agree": 9, "disagree": 0}, "on_each_pair's_order": {"agree": 35, "disagree": 0, "too_close_to_tell": 1}, "mean_difference": -3.73, "mean_absolute_difference_as_percent_of_the_mean_size": 16.2, "mean_absolute_difference_in_changes_between_members_as_percent_of_their_mean_size": 9.7}, "r2SCAN+rVV10 against r2SCAN": {"on_each_member's_sign": {"agree": 9, "disagree": 0}, "on_each_pair's_order": {"agree": 35, "disagree": 0, "too_close_to_tell": 1}, "mean_difference": 1.89, "mean_absolute_difference_as_percent_of_the_mean_size": 8.2, "mean_absolute_difference_in_changes_between_members_as_percent_of_their_mean_size": 5.7}}}, {"quantity": "Griffith's toughness at its least, in MPa√m", "methods_and_checks": ["The work of separation is the energy to part the crystal at a cut, per unit area, and so is the sum of the two new faces' energies. The rigid one moves the two sides apart with no atom relaxed, and the traction is its slope with the opening. r²SCAN relaxed a member in VASP 6.6.1 (a patched build), and any other functional is a single point on its structures, strained to its own lattice but for HSE06 and r²SCAN+rVV10. The main method missed its check against published measurements, most of them taken from abstracts or at second hand: Griffith's toughness was off by 64% (1.3 MPa√m) at the median of 12 measured planes of metallic crystals, and too low in 9, as plastic flow adds to the real one, and the order was right in 60% of the pairs whose measurements differ by over 30%. The plane of lowest toughness was one that is seen to cleave most readily in 36 of 47 crystals."], "members": [{"member": "Al", "r2SCAN": 0.53}, {"member": "Cu", "r2SCAN": 0.75}, {"member": "Ru", "r2SCAN": 1.7}, {"member": "Rh", "note": "From either of two starts, a single point for PBEsol's value kept under half the moments of the state that it repeats, so it may be another magnetic state's. From either of two starts, a single point for RPBE's value kept under half the moments of the state that it repeats, so it may be another magnetic state's. r²SCAN gave the host's atoms at the faces moments of up to 0.94 μB, though the crystal isn't a magnet. It tends to overstate metals' magnetism.", "r2SCAN": 1.49}, {"member": "Ag", "r2SCAN": 0.408}, {"member": "Ir", "note": "From either of two starts, a single point for PBEsol's value kept under half the moments of the state that it repeats, so it may be another magnetic state's. From either of two starts, a single point for RPBE's value kept under half the moments of the state that it repeats, so it may be another magnetic state's. r²SCAN gave the host's atoms at the faces moments of up to 0.61 μB, though the crystal isn't a magnet. It tends to overstate metals' magnetism.", "r2SCAN": 1.94}, {"member": "Pt", "note": "r²SCAN gives the unstrained Pt moments of up to 0.41 μB, which lower it by 3 meV an atom. It isn't a ferromagnet, so that was taken as the functional's error, and its own atoms were given no moments.", "r2SCAN": 0.78}, {"member": "Au", "r2SCAN": 0.334}, {"member": "Pb", "r2SCAN": 0.147}]}]}